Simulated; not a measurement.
{"formula": "Rb3LaSc2Se6", "space_group": "C2/m", "property": "effective masses", "method": {"name": "r²SCAN+rVV10 without spin–orbit coupling or phonons, as the bare bands' conductivity masses, averaged over each edge's carriers at 300 K", "program": "The DFT code and BoltzTraP2 26.3.1", "known_error": "In our tests against HSE06 with spin–orbit coupling, r²SCAN's mean masses were 8% off for the electrons of 12 semiconductors and 13% off for the holes of nine, which were mostly too light."}, "notes": ["A carrier's mass is the harmonic mean over directions.", "The distance to the next band is the least at one k-point, among the states within 0.1 eV of the edge.", "Coordinates of k are in the reciprocal axes of the conventional cell.", "The remaining notes are on the crystal's structure and ground state.", "The gap in r²SCAN+rVV10 is typically 20 to 30% too narrow, by our tests."], "structure": {"cell": {"a": 7.185, "b": 12.447, "c": 8.229, "beta": 107.01}, "sites": [["Rb", "2a", 0, 0, 0], ["Rb", "4g", 0, 0.3392, 0], ["La", "2d", 0, 0.5, 0.5], ["Sc", "4h", 0, 0.1672, 0.5], ["Se", "4i", 0.2066, 0, 0.6912], ["Se", "8j", 0.2434, 0.3213, 0.6935]], "relaxed_in": "r²SCAN+rVV10", "starting_structure": "a calculated one from the Alexandria database"}, "values": {"electron_mass_mₑ": 0.77, "electron_masses_by_direction_mₑ": {"along b": 0.66, "at 4° from the normal to the bc plane": 0.72, "at 4° from c": 1.0}, "electron_density_of_states_mass_mₑ": 1.5, "effective_density_of_conduction_states_at_300_K_per_cm3": 4.5e+19, "conduction_bottom_at": "zone-boundary point k = (0, 1, 0)", "distance_to_the_next_conduction_band_eV": 0.19, "hole_mass_mₑ": 0.79, "hole_masses_by_direction_mₑ": {"along a": 0.54, "along b": 0.59, "normal to the ab plane": 4.2}, "hole_density_of_states_mass_mₑ": 1.4, "effective_density_of_valence_states_at_300_K_per_cm3": 4e+19, "valence_top_at": "Γ", "distance_to_the_next_valence_band_eV": 0.0}, "ground_state": {"method": "r²SCAN+rVV10", "program": "dft", "energy_above_hull_meV_per_atom": 23, "magnetic_order": "none"}, "run_times": {"this_property": ["r²SCAN+rVV10 single point with band energies, 6 runs (12 atoms, 30 k-points): from 11 s (bands at 295 k-points) to 27 s (bands at 320 k-points) on 16 vCPUs, summing to 1.8 min.", "BoltzTraP2, band interpolation and Boltzmann transport (12 atoms, 6 bands, 662 irreducible k-points): 32 s on 4 vCPUs (AMD EPYC).", "Together these used 31 vCPU-minutes."]}}